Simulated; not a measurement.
{"formula": "HfPdSn", "space_group": "F-43m", "property": "orbital make-up of the electronic states", "method": {"name": "r²SCAN, with Löwdin's projections of the states", "program": "our DFT code", "known_error": "In our tests on 61 crystals, our DFT code and VASP agreed within 0.05 eV on a centre and 1 point on a share nine times in ten, but another choice of orbitals often changes a share by 10 to 60% of itself, and typically moves a centre by 0.1 eV, or by 0.3 for an early metal's d and 0.7 for a metal's p."}, "notes": ["Our DFT code projects the states on free atoms' orbitals, made orthogonal by Löwdin's method, and our own script averages over energy, so counts and shares are approximate.", "A shell's centre is the mean energy of the middle 80% of its filled states, over all its element's atoms, and its marks are the means around their 10% and 90% points. Its count includes its share of the bonds, so a formally empty shell has one too.", "Energies are from the valence-band top, and states are counted down to −12 eV, or −17 for Hf 5d, Sn 5s and Sn 5p. A shell may have gaps between its marks, so its centre is a mean and needn't be a level. Weight in a distant band can pull a mark far out, and the centre too.", "The shares of the highest filled and the lowest empty state are means over any states that are degenerate with them. Those within 0.3 eV can differ, since a flatter band nearby can outweigh that state.", "The rest of the states lies in shells that aren't named, such as most elements' outer s, or in no orbital, as between the atoms. Most metals' empty p shells aren't projected on, so their neighbours' counts and shares take in part of that weight.", "These states are calculated without spin–orbit coupling, which would split Hf 5d and Sn 5p.", "The remaining notes are on the crystal's structure and ground state.", "In an intermetallic compound, boride, carbide or silicide of a transition metal, the gap in r²SCAN can be too wide as well as too narrow."], "structure": {"cell": {"a": 6.323}, "sites": [["Hf", "4a", 0, 0, 0], ["Pd", "4c", 0.25, 0.25, 0.25], ["Sn", "4b", 0.5, 0.5, 0.5]], "relaxed_in": "r²SCAN", "starting_structure": "a measured one from the Crystallography Open Database"}, "values": {"filled_shells": {"Hf 5d": {"electrons_per_atom": 2.9, "centre_eV": -2.36, "lower_mark_eV": -6.1, "upper_mark_eV": -0.6}, "Pd 4d": {"electrons_per_atom": 9.1, "centre_eV": -4.18, "lower_mark_eV": -5.1, "upper_mark_eV": -3.0}, "Sn 5s": {"electrons_per_atom": 1.3, "centre_eV": -7.81, "lower_mark_eV": -9.1, "upper_mark_eV": -3.1}, "Sn 5p": {"electrons_per_atom": 3.1, "centre_eV": -2.73, "lower_mark_eV": -5.3, "upper_mark_eV": -0.9}}, "shares_within_0.3_eV_of_the_valence_band_top_percent": {"Hf 5d": 79, "Sn 5p": 13, "Pd 4d": 2, "the rest": 5}, "shares_within_0.3_eV_of_the_conduction_band_bottom_percent": {"Hf 5d": 59, "Pd 4d": 19, "Sn 5p": 19, "the rest": 3}, "shares_of_the_highest_filled_state_percent": {"Hf 5d": 89, "Sn 5p": 5, "Pd 4d": 1, "the rest": 6}, "shares_of_the_lowest_empty_state_percent": {"Hf 5d": 58, "Pd 4d": 21, "Sn 5p": 18, "the rest": 2}}, "ground_state": {"method": "r²SCAN", "program": "our DFT code", "energy_above_hull_meV_per_atom": 0, "magnetic_order": "none"}, "run_times": {"this_property": ["Our DFT code, r²SCAN single point with density of states (3 atoms, 8×8×8 k-mesh, 15×15×15 k-mesh for the density of states): 17 s on 4 vCPUs (AMD EPYC)."]}}